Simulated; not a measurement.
{"formula": "CsTl2BrF2", "space_group": "P2_1/m", "property": "spin–orbit splittings at the band edges", "method": {"name": "r²SCAN with spin–orbit coupling", "program": "dft", "known_error": "In our tests on 11 semiconductors with no atom heavier than tellurium, r²SCAN's split-off energies were typically 5% under the measured ones (in Carrier and Wei, arXiv:cond-mat/0403409), while its gaps are usually too narrow, and its spin splittings have had only one test against measurement (Sakano et al., arXiv:1205.3005)."}, "notes": ["The bands, and so the gap, were made self-consistent with spin–orbit coupling, with no atom moved.", "The crystal has an inversion, which with time reversal keeps every level twofold, so no band's spins are split.", "Coordinates of k are in the reciprocal axes of the conventional cell.", "The remaining notes are on the crystal's structure and ground state.", "Without spin–orbit coupling, the gap in r²SCAN+rVV10 of a halide of Tl or Pb is typically about 10% too narrow.", "With spin–orbit coupling a gap in r²SCAN+rVV10 is usually too narrow, so it needn't be nearer the real one than the gap without."], "structure": {"cell": {"a": 7.344, "b": 6.288, "c": 7.794, "beta": 105.05}, "sites": [["Cs", "2e", 0.1882, 0.25, 0.4553], ["Tl", "2e", 0.088, 0.25, 0.9578], ["Tl", "2e", 0.5994, 0.25, 0.1448], ["Br", "2e", 0.6657, 0.25, 0.7492], ["F", "4f", 0.1451, 0.5085, 0.7517]], "relaxed_in": "r²SCAN+rVV10", "starting_structure": "a calculated one from the Alexandria database"}, "values": {"r²SCAN_gap_without_the_coupling_eV": 3.66, "r²SCAN_gap_with_the_coupling_eV": 3.48, "valence_top_at": "zone-boundary point k = (0.5, 0, −0.5)", "conduction_bottom_at": "near k = (0, 0.21, 0.5)", "valence_spin_splitting_meV": 0, "valence_spin_splitting_coefficient_α_eV_Å": 0, "conduction_spin_splitting_meV": 0, "conduction_spin_splitting_coefficient_α_eV_Å": 0}, "ground_state": {"method": "r²SCAN+rVV10", "program": "dft", "energy_above_hull_meV_per_atom": 35, "magnetic_order": "none"}, "notes_on_the_results": {"notes": ["Without the coupling, neither edge is a threefold level that lies clear of the other bands, so no split-off energy is given."]}, "run_times": {"this_property": ["r²SCAN single point, 2 runs (12 atoms): 16 s (24 k-points) and 37 s (120 k-points) on 4 vCPUs (Intel Xeon).", "r²SCAN single point with band energies (12 atoms, 24 k-points, bands at 76 k-points): 9 s on 16 vCPUs (Intel Xeon).", "r²SCAN single point with band energies, 2 runs (12 atoms, 24 k-points): 24 s (bands at 26 k-points) and 26 s (bands at 25 k-points) on 4 vCPUs (Intel Xeon).", "r²SCAN+SOC single point with band energies (12 atoms, 24 k-points, with a search for the band edges over many further k-points): 40 s on 16 vCPUs (Intel Xeon).", "Together these used 20 vCPU-minutes."]}}